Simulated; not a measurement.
{"title": "A matched pair for the selective deposition of Mo: MoO₂Cl₂, with aniline as the inhibitor, on NiAl(110) and on HfO₂", "precursor": "MoO₂Cl₂ [dichlorodioxomolybdenum]", "inhibitor": "aniline", "co-reactant": "H₂ [hydrogen]", "series": ["Selective deposition: MoO₂Cl₂ [dichlorodioxomolybdenum], after aniline, on two surfaces. The first is each member in turn, and the second is amorphous HfO₂ with 6.7 OH per nm²"], "method": "Plane-wave PAW DFT, on periodic slabs. Learned potentials quenched any glass and proposed the poses and paths, and r²SCAN+rVV10 refined the lowest, so it gives the structures, bond lengths and charges. The other functionals' energies are single points on those structures, with hybrids only where the slab has a gap. A lower pose or path may exist, and only a few sorts of first reaction were searched. On a layer those were up to three sorts at what is left of the surface, and one attack on the inhibitor.", "known_errors": "Such calculations failed our test of whether they predict a measured selectivity. A kinetic rule, which we fixed beforehand, turned their energies into a call of growth on one surface, on the other, or with no selectivity. It was right for 22 of 50 published cases (44%), where always saying “no selectivity” is right for 25. Of the 25 selective cases it got 6 and had 3 backwards, and it called 9 of the other 25 selective. Where all the functionals agreed it was right for 19 of 38. On 24 further cases it got 11, as does that same guess. This tests the slabs, the energies and that rule together, and says nothing of any one energy's accuracy. The simpler comparisons of rates that are given here weren't tested themselves, and neither they nor the methods' agreement should be read as a forecast of whether or where a film grows. Each surface is one small, ideal patch, which is taken to stay as it is. A rate is that of the most reactive site that was found, however scarce, so a face with few such sites can seem as reactive as one with many. Steps, grain boundaries, dirt, later reactions, the precursor's decomposition in the gas and the growth of nuclei are left out, so a ratio of first steps' rates isn't a film's selectivity. This method's transition states missed our check against measurements: r²SCAN+rVV10 put 18 of 19, mostly of small molecules on silicon and metals, lower against the gas than experiments do, and was off by 0.38 eV on average (76% of their mean size, or 3.7 decades in a rate at 250 °C), and rev-vdW-DF2 by 0.30 eV (59%). A second check judged r²SCAN+rVV10's mean errors by pass marks that we fixed beforehand. Its measurements are mostly of small molecules, and its desorptions mostly of weakly bound ones, near 200 K. The 55 free-energy barriers to desorption from metals were 22% off, mostly too high, which passes, but is no better than guessing one value for all (rev-vdW-DF2 was 30% off, mostly too low, and misses). Without Au and Ag r²SCAN+rVV10's error is 32%, which would miss. The 31 on bare oxides and graphite were 18% off, which passes (rev-vdW-DF2 was 29% off, and misses). The 20 prefactors of desorption were 1.5 decades off, mostly too high, which only just passes, but is no better than guessing one value for all. The 16 free-energy barriers to a first reaction on metals were 26% off, mostly too low, which misses (rev-vdW-DF2 was 26% off, mostly too low, and misses). The 14 free-energy barriers to a layer's decomposition on metals were 51% off, mostly too high, which misses, and is no better than guessing one value for all (rev-vdW-DF2 was 50% off, and misses). The worst was four times too high, in a perfect layer that left its fragments no free site, and 3 more layers gave no value. The 10 chances that a precursor reacts at a collision were 4.2 decades off, too high in 8, which misses, and is no better than guessing one value for all (rev-vdW-DF2 was 4.0 decades off, too high in 8, and misses). About half of those references are our estimates from the dose that saturates a face, whereas the calculation is for its best site. The 12 chances that H₂ or CH₄ reacts at a collision with a metal were 1.6 decades off, too high in 12, which passes (rev-vdW-DF2 was 1.0 decades off, too high in 10, and passes). The 43 full layers' densities were 27% off, which misses. On metals the outcome was right for 42 of 43 molecules that react on heating, and 18 of 27 that leave whole, which misses. Another 5 of its slowest cases hadn't ended. No rate was checked for a precursor of Mo, Ru or Hf, on a native oxide, or for any precursor on a layer.", "definitions": "Energies are electronic ones, in eV, with no zero-point term. A binding energy, a top and a reaction energy count from the surface and the molecule apart, and are negative where they lie lower. A reaction's top is its highest saddle, or what stands in for one, and its products may lie higher still. Its barrier is that top above the whole molecule's bound state, as it's given. No barrier was searched between that state and the gas or a path's start, so the desorption barrier is taken as the binding's size. A reaction's values are those of the site where its path was followed, and its product may lie lower at another. A table of the fastest reaction's rates takes each method's own fastest at each temperature. But on a layer each reaction's way in from the gas was followed too, and gives the top where it's the harder step. A layer's loss counts from the intact layer, with any co-reactant apart. It's that of one of the better-held molecules, so a weaker one may go sooner, and the last ones later. A method that has no value for it is given r²SCAN+rVV10's in the fates. Those and the uptakes are a freshly dosed layer's, before any co-reactant. A star marks what is bound to the surface, and ·H a molecule or ligand that has taken up a hydrogen.", "rates": {"about": "Rates are by transition-state theory, from each named method's energies on r²SCAN+rVV10's structures, with a value for each temperature. The spread is the range of the methods' logarithms. rev-vdW-DF2 and optB88-vdW are close kin, so their agreement shows little. Gases are ideal, with their translation, rigid rotation, symmetry number and spin. Calculated vibrations are r²SCAN+rVV10's harmonic ones, of the whole molecule and of the surface's light atoms that it engages. A small imaginary one counts as real, and any under 50 cm⁻¹ is raised to that. Vibrations from the clean face are r²SCAN+rVV10's harmonic ones for the same sort of state without the inhibitor, so they leave out any entropy that crowding takes. Estimated vibrations come from a rule of ours, which turns a gas's rigid motions into soft vibrations and is fitted to calculated ones, so their prefactors are only typical ones. On 919 calculated states, most of them outside that fit, it misses the free energy's thermal part by 12% on average (about 13-fold in a rate at 280 °C), and by far more with bulky ligands, so it's shifted to match a like calculated state where there is one. Every site is taken to cover 0.2 nm², to match the calculated one, to ignore its neighbours and to trap each molecule that strikes it while it's empty. Desorption follows from that by detailed balance. “At once” marks a constant over kT/h, about 10¹³ s⁻¹, where this theory fails and no spread is given. A reaction's rate is how fast an unreacted site is converted for good, if that were its only reaction. A product can fall back until its by-product leaves, or until a further step uses it up, which is assumed to take a second. Only the time that a site spends unreacted is counted, so a rate can exceed that step's. A layer's group that leaves as a molecule counts as lost only once it's in the gas. An H atom that splits off an arriving molecule on a metal is assumed not to return. The rate includes the wait for a molecule, so it can't exceed the collisions, and methods that all reach that limit may still differ on the barrier. Tunnelling, other conformers and a weakly bound molecule's free gliding are left out, so the spread isn't the whole error. These are single steps on an ideal face, and not rates of growth.", "celsius": [250, 400, 550], "pressures_Pa": {"precursor": 10, "inhibitor": 100, "co-reactant": 100}}, "surfaces": {"NiAl(110)": {"is": "bare NiAl(110)", "work_function_eV": {"r²SCAN+rVV10": 4.87}}, "HfO₂": {"is": "amorphous HfO₂ with 6.7 OH per nm²", "note": "This is one patch of 1.2 nm² of one glass, whose sites differ from each other and from other patches'.", "slab's_band_edges_from_the_vacuum_eV": {"r²SCAN+rVV10": {"highest_filled": -5.69, "lowest_empty": -1.4}, "HSE06-D3(BJ)": {"highest_filled": -6.39, "lowest_empty": -1.07}}}}, "precursor_on_the_clean_surfaces": {"NiAl(110)": {"cell": "0.92 nm², 64 atoms before the gas, 3×3 k-points and 540 eV", "doubts": ["Some of these results are doubtful; see the notes after them."], "whole_molecule": {"held_by": "1 bond between its Mo and the face's Ni, 2 bonds between its O and the face's Al, 2 bonds between its Cl and the face's Al and 4 bonds between its Mo and the face's Al", "shortest_distances_Å": {"its Mo to the face's Ni": 2.22, "its O to the face's Al": 1.85, "its Cl to the face's Al": 2.35}, "its_most_stretched_bond": "Mo–Cl, by 14%", "bader_charge_of_the_bound_molecule_e": -2.13, "binding_energy_eV": {"r²SCAN+rVV10": -2.68, "rev-vdW-DF2": -2.38, "optB88-vdW": -2.52, "spread": "0.30 eV (11%)"}, "vibrations": "calculated", "desorption": {"log10_prefactor_per_second_at_400_C": 18.2, "log10_rate_constant_per_second": {"r²SCAN+rVV10": [-6.4, -0.9, 2.6], "rev-vdW-DF2": [-3.5, 4.4], "optB88-vdW": [-4.8, 0.3, 3.6]}}}, "fastest_reaction_by_r²SCAN+rVV10_at_400_C": {"equation": "MoO₂Cl₂ → MoO₂Cl* + Cl*", "doubts": ["Some of these results are doubtful; see the notes after them."], "sort": "scission of its Mo–Cl bond", "lengths_at_its_top_Å": {"Mo–Cl, parting": 3.12}, "bader_charge_of_the_gas's_atoms_at_its_end_e": -1.78, "reaction_energy_eV": {"r²SCAN+rVV10": -2.76, "rev-vdW-DF2": -2.32, "optB88-vdW": -2.39, "spread": "0.44 eV (16%)"}, "vibrations": "calculated", "log10_prefactor_per_second_at_400_C": 13.0, "notes_on_the_results": {"doubts": ["By r²SCAN+rVV10 at 400 °C its product mostly falls back, so its rate rests on the assumed further step, and would be higher if that is quicker, as when its parts move apart on the metal or one of them desorbs.", "One of its bonds parts where no saddle was located, so its saddle is that of another stage."]}}, "other_reactions": [{"equation": "MoO₂Cl₂ → MoOCl₂* + O*", "r²SCAN+rVV10": {"reaction_energy_eV": -2.17}, "notes_on_the_results": {"doubts": ["At 400 °C its product mostly falls back."]}}], "notes_on_the_results": {"doubts": ["The single point of the bound molecule has a force of 0.29 eV/Å, where the run that made its structure had 0.01. That run had no spin, and the single point has moments."]}}, "HfO₂": {"cell": "1.19 nm², 105 atoms before the gas, 1×1 k-points and 540 eV", "doubts": ["Some of these results are doubtful; see the notes after them."], "whole_molecule": {"held_by": "2 bonds between its Mo and the face's O, 1 bond between its O and the face's Hf, 1 hydrogen bond between its Cl and the face's H and 1 hydrogen bond between its O and the face's H", "shortest_distances_Å": {"its Mo to the face's O": 2.07, "its O to the face's Hf": 2.21, "its Cl to the face's H": 2.14}, "its_most_stretched_bond": "Mo–Cl, by 9%", "bader_charge_of_the_bound_molecule_e": -0.22, "binding_energy_eV": {"r²SCAN+rVV10": -1.92, "rev-vdW-DF2": -1.5, "optB88-vdW": -1.7, "HSE06-D3(BJ)": -1.88, "ωB97M-V": -1.86, "spread": "0.42 eV (22%)"}, "vibrations": "calculated", "desorption": {"log10_prefactor_per_second_at_400_C": 18.1, "log10_rate_constant_per_second": {"r²SCAN+rVV10": [0.8, 4.7, 7.1], "rev-vdW-DF2": [4.8, 7.8, 9.7], "optB88-vdW": [3.0, 6.4, 8.5], "HSE06-D3(BJ)": [5.0, 7.4], "ωB97M-V": [1.4, 5.1, 7.5]}}}, "fastest_reaction_by_r²SCAN+rVV10_at_400_C": {"equation": "O–H* + MoO₂Cl₂ → O–MoO₂Cl* + HCl", "doubts": ["Some of these results are doubtful; see the notes after them."], "sort": "exchange of its Cl with the face's O–H", "lengths_at_its_top_Å": {"O–H, parting": 1.37, "H–Cl, forming": 1.44, "Mo–O, forming": 1.89}, "reaction_energy_with_the_by_product_in_the_gas_eV": {"r²SCAN+rVV10": -1.02, "rev-vdW-DF2": -0.77, "optB88-vdW": -0.89, "HSE06-D3(BJ)": -1.1, "ωB97M-V": -1.01, "spread": "0.33 eV (32%)"}, "the_same_with_the_product_settled_to_a_lower_form_which_the_rates_do_not_use_eV": {"r²SCAN+rVV10": -1.22, "rev-vdW-DF2": -0.93, "optB88-vdW": -1.05, "HSE06-D3(BJ)": -1.31, "ωB97M-V": -1.21, "spread": "0.38 eV (31%)"}, "desorption_barrier_of_the_by_product_eV": {"r²SCAN+rVV10": 0.36, "rev-vdW-DF2": 0.33, "optB88-vdW": 0.36, "HSE06-D3(BJ)": 0.38, "ωB97M-V": 0.28, "spread": "0.10 eV (28%)"}, "vibrations": "calculated", "log10_prefactor_per_second_at_400_C": 12.4, "notes_on_the_results": {"doubts": ["An approximate top stands in for its transition state, so its rate is rough.", "Its top is a saddle that a separate search of ours found, and wasn't converged again here."]}}, "other_reactions": [{"equation": "MoO₂Cl₂ → MoO₂Cl* + Cl*", "doubts": ["Some of these results are doubtful; see the notes after them."], "r²SCAN+rVV10": {"reaction_energy_eV": -1.87}, "notes_on_the_results": {"doubts": ["At 400 °C its product mostly falls back.", "One of its bonds parts where no saddle was located, so its saddle is that of another stage.", "Its saddle is very loose, or another motion's."]}}, {"equation": "O–H* + MoO₂Cl₂ → O–MoOCl₂(OH)*", "doubts": ["Some of these results are doubtful; see the notes after them."], "r²SCAN+rVV10": {"reaction_energy_eV": -1.96}, "notes_on_the_results": {"doubts": ["At 400 °C its product mostly falls back.", "Its reaction energy is that of a lower form of the product, to which no way was calculated."]}}], "notes_on_the_results": {"doubts": ["D3's coefficients for Mo switch near these structures, by a step of about 0.09 eV for each such atom, so HSE06-D3(BJ)'s values are less sure."]}}}, "inhibitor_on_the_clean_surfaces": {"NiAl(110)": {"cell": "0.92 nm², 64 atoms before the gas, 3×3 k-points and 510 eV", "whole_molecule": {"held_by": "1 bond between its N and the face's Al", "shortest_distances_Å": {"its N to the face's Al": 2.16}, "its_most_stretched_bond": "N–C, by 3%", "bader_charge_of_the_bound_molecule_e": -0.07, "binding_energy_eV": {"r²SCAN+rVV10": -1.1, "rev-vdW-DF2": -0.98, "optB88-vdW": -1.07, "spread": "0.12 eV (11%)"}, "vibrations": "calculated", "desorption": {"log10_prefactor_per_second_at_400_C": 17.2, "log10_rate_constant_per_second": {"r²SCAN+rVV10": [8.1, 10.1, 11.4], "rev-vdW-DF2": [9.2, 11.0, 12.1], "optB88-vdW": [8.3, 10.3, 11.6], "spread": [1.1, 0.9, 0.7]}}}, "fastest_reaction_by_r²SCAN+rVV10_at_400_C": {"equation": "aniline → NHPh* + H*, by N–H scission", "doubts": ["Some of these results are doubtful; see the notes after them."], "sort": "scission of its N–H bond", "lengths_at_its_top_Å": {"N–H, parting": 1.52}, "bader_charge_of_the_gas's_atoms_at_its_end_e": -1.18, "reaction_energy_eV": {"r²SCAN+rVV10": -0.97, "rev-vdW-DF2": -0.75, "optB88-vdW": -0.8, "spread": "0.22 eV (23%)"}, "vibrations": "calculated", "log10_prefactor_per_second_at_400_C": 13.2, "notes_on_the_results": {"doubts": ["By r²SCAN+rVV10 at 400 °C its H could return within a second, so its rate holds only if that H is carried off."]}}, "other_reactions": [{"equation": "aniline → C₆H₆N* + H*, by C–H scission", "r²SCAN+rVV10": {"reaction_energy_eV": -0.73}}]}, "HfO₂": {"cell": "1.19 nm², 105 atoms before the gas, 1×1 k-points and 540 eV", "whole_molecule": {"held_by": "1 bond between its N and the face's Hf and 1 hydrogen bond between its H and the face's O", "shortest_distances_Å": {"its N to the face's Hf": 2.45, "its H to the face's O": 1.93}, "bader_charge_of_the_bound_molecule_e": 0.05, "binding_energy_eV": {"r²SCAN+rVV10": -1.4, "rev-vdW-DF2": -1.18, "optB88-vdW": -1.42, "HSE06-D3(BJ)": -1.54, "ωB97M-V": -1.5, "spread": "0.36 eV (26%)"}, "vibrations": "calculated", "desorption": {"log10_prefactor_per_second_at_400_C": 18.1, "log10_rate_constant_per_second": {"r²SCAN+rVV10": [6.0, 8.7, 10.4], "rev-vdW-DF2": [8.1, 10.3, 11.7], "optB88-vdW": [5.8, 8.6, 10.3], "HSE06-D3(BJ)": [4.7, 7.7, 9.6], "ωB97M-V": [5.1, 8.0, 9.8], "spread": [3.4, 2.6, 2.1]}}}, "fastest_reaction_by_r²SCAN+rVV10_at_400_C": {"equation": "OH* + aniline → NHPh* + H₂O", "sort": "condensation of its N–H with the face's O–H group", "lengths_at_its_top_Å": {"N–H, parting": 1.44, "H–O, forming": 1.11, "Hf–N, forming": 2.28}, "reaction_energy_with_the_by_product_in_the_gas_eV": {"r²SCAN+rVV10": 0.28, "rev-vdW-DF2": 0.39, "optB88-vdW": 0.29, "HSE06-D3(BJ)": 0.1, "ωB97M-V": 0.25, "spread": "0.29 eV (104%)"}, "desorption_barrier_of_the_by_product_eV": {"r²SCAN+rVV10": 0.63, "rev-vdW-DF2": 0.58, "optB88-vdW": 0.65, "HSE06-D3(BJ)": 0.58, "ωB97M-V": 0.6, "spread": "0.07 eV (11%)"}, "vibrations": "calculated", "log10_prefactor_per_second_at_400_C": 13.3}, "other_reactions": [{"equation": "aniline → aniline*, which only swaps a proton with the face", "doubts": ["Some of these results are doubtful; see the notes after them."], "r²SCAN+rVV10": {"reaction_energy_eV": -1.37}, "notes_on_the_results": {"doubts": ["At 400 °C its product mostly falls back.", "Its saddle is very loose, or another motion's.", "Bonds other than its own changed too, and the energies include that.", "Its product is the whole molecule again, so its energy is no scission's, and its rate is only that of the swap."]}}]}}, "inhibitor_layers": {"NiAl(110)": {"form": "a layer of C₆H₆N from aniline, held by N–Al bonds (aniline → C₆H₆N* + ½ H₂)", "molecules_in_the_cell": 4, "molecules_per_nm2": 4.3, "height_Å": 6.2, "bonds_to_the_face": {"N–Ni": {"for_each_molecule": 0.8, "mean_Å": 2.08}, "N–Al": {"for_each_molecule": 1.0, "mean_Å": 1.93}}, "share_of_the_face_hidden_from_above": 0.98, "widest_opening_from_above_Å": 0.6, "widest_opening_with_one_missing_Å": 2.7, "energy_of_adding_the_first_eV": {"r²SCAN+rVV10": -0.54, "rev-vdW-DF2": -0.46, "optB88-vdW": -0.57, "spread": "0.11 eV (20%)"}}, "HfO₂": {"form": "a layer of C₆H₆N from aniline, held by N–Hf bonds, in place of some of the face's OH (aniline + OH* → C₆H₆N* + H₂O)", "molecules_in_the_cell": 5, "molecules_per_nm2": 4.2, "height_Å": 4.2, "bonds_to_the_face": {"N–Hf": {"for_each_molecule": 1.6, "mean_Å": 2.26}}, "share_of_the_face_hidden_from_above": 0.95, "widest_opening_from_above_Å": 1.2, "widest_opening_with_one_missing_Å": 2.3, "face's_protons_left_in_the_cell": {"O–H": 3}, "energy_of_adding_the_first_eV": {"r²SCAN+rVV10": 0.23, "rev-vdW-DF2": 0.34, "optB88-vdW": 0.24, "HSE06-D3(BJ)": 0.04, "ωB97M-V": 0.19, "spread": "0.30 eV (130%)"}, "loss_by_heat": {"equation": "C₆H₆N* + H* → aniline", "doubts": ["Some of these results are doubtful; see the notes after them."], "reaction_energy_with_the_by_product_in_the_gas_eV": {"r²SCAN+rVV10": 1.11, "rev-vdW-DF2": 0.84, "optB88-vdW": 1.06, "HSE06-D3(BJ)": 1.26, "ωB97M-V": 1.13, "spread": "0.42 eV (38%)"}, "vibrations": "calculated and estimated", "log10_rate_per_molecule_per_second": {"r²SCAN+rVV10": [4.8, 7.6, 9.0], "rev-vdW-DF2": [6.7, 8.4, 9.4], "optB88-vdW": [4.2, 7.2, 9.0], "HSE06-D3(BJ)": [3.6, 6.8, 8.6], "ωB97M-V": [3.7, 6.9, 8.7], "spread": [3.1, 1.6, 0.8]}, "notes_on_the_results": {"doubts": ["A stretch of its way has no located saddle, and a higher one may lie there.", "Its top has no imaginary vibration among the atoms that were moved, so it's very flat, or needs more of the face to move.", "The layer is crowded, in that its weakest molecule gains 0.5 eV less than a lone one in r²SCAN+rVV10. Any one molecule's loss can relieve that, so a fast loss may only thin the layer."]}}, "loss_by_H₂": {"equation": "C₆H₆N* + H₂ → aniline + H*", "doubts": ["Some of these results are doubtful; see the notes after them."], "reaction_energy_with_the_by_product_in_the_gas_eV": {"r²SCAN+rVV10": 1.56, "rev-vdW-DF2": 1.39, "optB88-vdW": 1.67, "HSE06-D3(BJ)": 1.59, "ωB97M-V": 1.56, "spread": "0.28 eV (18%)"}, "vibrations": "calculated", "log10_rate_per_molecule_per_second": {"r²SCAN+rVV10": [-6.9, -4.4, -3.0], "rev-vdW-DF2": [-6.7, -4.5, -3.0], "optB88-vdW": [-7.7, -4.7, -3.2], "HSE06-D3(BJ)": [-6.9, -4.2, -2.8], "ωB97M-V": [-7.1, -4.7, -3.2], "spread": [1.0, 0.5, 0.4]}, "notes_on_the_results": {"doubts": ["A path with a saddle 0.15 eV lower was passed over, for its poorer product or its other stages.", "The layer is crowded, in that its weakest molecule gains 0.5 eV less than a lone one in r²SCAN+rVV10. Any one molecule's loss can relieve that, so a fast loss may only thin the layer."]}}, "notes_on_the_results": {"doubts": ["At 200 °C, with the inhibitor at 100 Pa and what it gives off at 0.1 Pa, this layer's free energy is about 1.2 eV a cell above that of the clean face, by r²SCAN+rVV10 and a lone molecule's thermal terms. So it would fill only with more of the inhibitor, or less of that gas."]}}}, "precursor_on_a_full_layer": {"NiAl(110)": {"note": "These take the layer as given, though r²SCAN+rVV10 doesn't show it to stay at 400 or 550 °C.", "cell": "0.92 nm², with 116 atoms in the slab and its layer, 2×2 k-points and a cutoff of 540 eV", "doubts": ["Some of these results are doubtful; see the notes after them."], "whole_molecule": {"held_by": "no bond or hydrogen bond, going by distances", "shortest_distances_Å": {"its O to an inhibitor's H": 2.5}, "height_of_its_Mo_above_the_undisturbed_layer's_highest_heavy_atom_Å": 2.8, "bader_charge_of_the_bound_molecule_e": -0.19, "binding_energy_eV": {"r²SCAN+rVV10": -0.38, "rev-vdW-DF2": -0.35, "optB88-vdW": -0.48, "spread": "0.13 eV (34%)"}, "vibrations": "estimated", "desorption": {"log10_rate_constant_per_second": {"r²SCAN+rVV10": ["at once", "at once", "at once"], "rev-vdW-DF2": ["at once", "at once", "at once"], "optB88-vdW": ["at once", "at once", "at once"]}}}, "notes_on_the_results": {"doubts": ["The whole precursor also has a lower state between the inhibitors. In r²SCAN+rVV10 it lies at -1.65 eV from the gas, and a held structure on that way in at +0.91. The rates don't wait in it, and so may be too high where it's cool."]}}, "HfO₂": {"note": "These take the layer as given, though r²SCAN+rVV10 doesn't show it to stay at 250 or 400 or 550 °C.", "cell": "1.19 nm², with 160 atoms in the slab and its layer, 1×1 k-points and a cutoff of 540 eV", "doubts": ["Some of these results are doubtful; see the notes after them."], "not_searched": ["The clean face's reaction O–H* + MoO₂Cl₂ → O–MoOCl₂(OH)* wasn't searched here."], "whole_molecule": {"held_by": "hydrogen bonding of its O to an inhibitor's H", "shortest_distances_Å": {"its O to an inhibitor's H": 2.2}, "height_of_its_Mo_above_the_undisturbed_layer's_highest_heavy_atom_Å": -0.7, "bader_charge_of_the_bound_molecule_e": -0.09, "binding_energy_eV": {"r²SCAN+rVV10": -0.51, "rev-vdW-DF2": -0.35, "optB88-vdW": -0.58, "HSE06-D3(BJ)": -0.58, "spread": "0.23 eV (45%)"}, "vibrations": "estimated", "desorption": {"log10_rate_constant_per_second": {"r²SCAN+rVV10": [12.8, "at once", "at once"], "rev-vdW-DF2": ["at once", "at once", "at once"], "optB88-vdW": [12.2, "at once", "at once"], "HSE06-D3(BJ)": [12.2, "at once", "at once"]}}}, "fastest_reaction_by_r²SCAN+rVV10_at_400_C": {"doubts": ["Some of these results are doubtful; see the notes after them."], "sort": "exchange of its Cl with the face's O–H", "lengths_at_its_top_Å": {"O–H, parting": 1.41, "H–Cl, forming": 1.42, "Mo–O, forming": 1.82}, "reaction_energy_with_the_by_product_in_the_gas_eV": {"r²SCAN+rVV10": 0.06, "rev-vdW-DF2": 0.25, "optB88-vdW": 0.05, "HSE06-D3(BJ)": 0.14, "spread": "0.20 eV"}, "vibrations": "calculated and from the clean face and estimated", "log10_prefactor_per_second_at_400_C": 10.7, "notes_on_the_results": {"doubts": ["Its saddle wasn't followed down to the reactants and the products.", "In the learned potential its products didn't keep the equation's bonds while they lay together on the surface, so only their energy apart is given.", "Other bonds changed too, or an inhibitor was pushed up, and the energies include that."]}}, "other_reactions": [{"doubts": ["Some of these results are doubtful; see the notes after them."], "notes_on_the_results": {"doubts": ["At 400 °C its product mostly falls back.", "Its saddle wasn't followed down to the reactants and the products."]}}, {"doubts": ["Some of these results are doubtful; see the notes after them."], "r²SCAN+rVV10": {"reaction_energy_with_the_by_product_in_the_gas_eV": -0.16}, "notes_on_the_results": {"doubts": ["Its saddle wasn't followed down to the reactants and the products.", "Its saddle is so flat that the precursor's and the reacting atoms' vibrations show no unstable mode, so it may be only a shoulder.", "Other bonds changed too, or an inhibitor was pushed up, and the energies include that."]}}], "notes_on_the_results": {"doubts": ["D3's coefficients for Mo switch near these structures, by a step of about 0.15 eV for each such atom, so HSE06-D3(BJ)'s values are less sure."]}}}, "precursor_on_a_layer_with_one_molecule_missing": {"NiAl(110)": {"note": "These take the layer as given, though r²SCAN+rVV10 doesn't show it to stay at 400 or 550 °C.", "cell": "0.92 nm², with 103 atoms in the slab and its layer, 2×2 k-points and a cutoff of 540 eV", "whole_molecule": {"held_by": "bonding of its O to the face's Al, bonding of its Mo to the face's Ni, bonding of its Mo to the face's Al, bonding of its Cl to the face's Al, bonding of its O to the face's Ni, hydrogen bonding of its O to an inhibitor's H and hydrogen bonding of its Cl to an inhibitor's H", "shortest_distances_Å": {"its Mo to the face's Ni": 2.51, "its O to the face's Al": 1.82}, "height_of_its_Mo_above_the_undisturbed_layer's_highest_heavy_atom_Å": -3.3, "bader_charge_of_the_bound_molecule_e": -2.19, "binding_energy_eV": {"r²SCAN+rVV10": -2.36, "rev-vdW-DF2": -1.93, "optB88-vdW": -2.15, "spread": "0.43 eV (18%)"}, "vibrations": "estimated", "desorption": {"log10_prefactor_per_second_at_400_C": 18.4, "log10_rate_constant_per_second": {"r²SCAN+rVV10": [-3.7, 4.4], "rev-vdW-DF2": [0.4, 4.5, 7.0], "optB88-vdW": [-1.6, 2.9, 5.7]}}}, "reactions": "No further reaction was searched, since in the learned potential the precursor reacts freely with the face itself. The products of scission of its Mo–Cl bond didn't keep their bonds as DFT relaxed them."}, "HfO₂": {"note": "These take the layer as given, though r²SCAN+rVV10 doesn't show it to stay at 250 or 400 or 550 °C.", "cell": "1.19 nm², with 149 atoms in the slab and its layer, 1×1 k-points and a cutoff of 540 eV", "doubts": ["Some of these results are doubtful; see the notes after them."], "not_searched": ["The clean face's reaction O–H* + MoO₂Cl₂ → O–MoOCl₂(OH)* wasn't searched here.", "The products of scission of its Mo–Cl bond were only the bound precursor, with a bridging ligand."], "whole_molecule": {"held_by": "bonding of its Mo to the face's O, bonding of its O to the face's Hf and bonding of its Cl to the face's Hf", "shortest_distances_Å": {"its Mo to the face's O": 2.04, "its O to the face's Hf": 2.38}, "height_of_its_Mo_above_the_undisturbed_layer's_highest_heavy_atom_Å": -4.0, "bader_charge_of_the_bound_molecule_e": -0.22, "binding_energy_eV": {"r²SCAN+rVV10": -1.29, "rev-vdW-DF2": -0.87, "optB88-vdW": -1.14, "HSE06-D3(BJ)": -1.29, "spread": "0.42 eV (33%)"}, "vibrations": "estimated", "desorption": {"log10_prefactor_per_second_at_400_C": 18.3, "log10_rate_constant_per_second": {"r²SCAN+rVV10": [6.0, 8.7, 10.5], "rev-vdW-DF2": [10.0, 11.9, 13.0], "optB88-vdW": [7.4, 9.8, 11.4], "HSE06-D3(BJ)": [6.0, 8.8, 10.5], "spread": [4.0, 3.2, 2.5]}}}, "fastest_reaction_by_r²SCAN+rVV10_at_400_C": {"doubts": ["Some of these results are doubtful; see the notes after them."], "sort": "exchange of its Cl with the face's O–H", "lengths_at_its_top_Å": {"O–H, parting": 1.4, "H–Cl, forming": 1.44, "Mo–O, forming": 1.89}, "reaction_energy_with_the_by_product_in_the_gas_eV": {"r²SCAN+rVV10": -0.41, "rev-vdW-DF2": -0.22, "optB88-vdW": -0.4, "HSE06-D3(BJ)": -0.64, "spread": "0.42 eV (102%)"}, "vibrations": "calculated and from the clean face and estimated", "log10_prefactor_per_second_at_400_C": 13.2, "notes_on_the_results": {"doubts": ["Its own way in had a hump, which isn't counted, since in the learned potential another pose gets to the face more easily. No path between the two was searched.", "In DFT its products didn't keep the equation's bonds while they lay together on the surface, so only their energy apart is given.", "Other bonds changed too, or an inhibitor was pushed up, and the energies include that."]}}, "notes_on_the_results": {"doubts": ["Other bonds changed too, or an inhibitor was pushed up, and the energies include that.", "D3's coefficients for Mo switch near these structures, by a step of about 0.14 eV for each such atom, so HSE06-D3(BJ)'s values are less sure."]}}}, "comparison": {"about": "These are calculated steps on ideal slabs, and no forecast of whether or where a film grows, even where the methods agree. A rule that we built on such steps called 22 of 50 published cases of selective deposition rightly (44%), where always saying “no selectivity” gets 25. What follows comes from the same states as the rates above. The precursor's uptake is how often an empty site gains it for at least a second. Where the bound molecule stays that long, every collision is assumed to count, less any that a calculated saddle before that state turns back. Otherwise it's the collisions times the chance of its likeliest reaction that leaves its central atom there. It has a range where a product can fall back or carry that atom off, or where the whole molecule, if it ignored its neighbours, would fill most sites but leaves within a second, as the further step that uses that state up takes a second or no time. Where r²SCAN+rVV10 has a by-product leave within that second, its calculated exit is the further step, and gives no range. By our own criterion the inhibitor stays where a lone molecule takes the layer's form within 100 s at 100 Pa, and then can't return to the gas within a second. A form that loses an H to a metal, or an acidic one to a bare metallic nitride's N or a metal's adsorbed O (whose hop to the metal is assumed), stays instead unless it's over 0.2 eV uphill in free energy, with that H adsorbed or gone as H₂ at 0.1 Pa, and always where we lack the H's energy. The layer is then taken to be complete, unless heat removes one of its molecules, or takes one over the top of a scission on a metal (other than a β hydrogen's), within a second, which may only thin it, and the precursor then has no rate. Nor has it where a form that wouldn't last crosses such a top, or loses one of two fragments other than H, sooner than it returns to the gas. Otherwise, where no form stays the surface is taken to be clean, though a few molecules may still break there, and where only another form does, whose layer wasn't calculated, the precursor has no rate. A layer is full by our own cut-off on what a further molecule gains, and a missing molecule's site is as it was before the inhibitor came. Further bonds, cross-links and reactions of a molecule's leftover ligands are left out, and only a few sorts of loss were searched. A form that has given off a by-product is assumed not to return, though on a hydroxylated oxide it might, by taking a neighbouring OH's proton.", "the_inhibitor's_fate": {"NiAl(110)": {"note": "These leave out its decomposition, which has no calculated rate.", "r²SCAN+rVV10": ["stays unless it decomposes", "doesn't stay", "doesn't stay"], "rev-vdW-DF2": ["stays unless it decomposes", "doesn't stay", "doesn't stay"], "optB88-vdW": ["stays unless it decomposes", "doesn't stay", "doesn't stay"]}, "HfO₂": {"r²SCAN+rVV10": ["thins or decomposes", "thins or decomposes", "thins or decomposes"], "rev-vdW-DF2": ["thins or decomposes", "thins or decomposes", "thins or decomposes"], "optB88-vdW": ["thins or decomposes", "thins or decomposes", "thins or decomposes"], "HSE06-D3(BJ)": ["thins or decomposes", "thins or decomposes", "thins or decomposes"], "ωB97M-V": ["thins or decomposes", "thins or decomposes", "thins or decomposes"]}}, "log10_of_the_precursor's_uptake_on_NiAl(110)_over_that_on_HfO₂": {"without the inhibitor": {"r²SCAN+rVV10": [0.0, 0.0, "-1.5 to 0.0"], "rev-vdW-DF2": [0.0, "-1.2 to 0.0", "-4.0 to 0.1"], "optB88-vdW": [0.0, -0.7, "-3.7 to 0.0"], "spread": [0.0, 1.2, 2.5]}}, "at_400_C": {"the inhibitor": "By r²SCAN+rVV10, on NiAl(110) the inhibitor doesn't stay, and on HfO₂ it thins or decomposes. On HfO₂ heat removes a better-held molecule of the layer in very roughly 10^-8 s (C₆H₆N* + H* → aniline, +1.1 eV). What that leaves can differ from the calculated gap.", "without the inhibitor": "By r²SCAN+rVV10, on NiAl(110) the precursor binds by 2.7 eV and stays, and is assumed to be taken up at every collision, which is an upper limit, as any barrier on its way in is left out. On HfO₂ the precursor is taken up by reacting (O–H* + MoO₂Cl₂ → O–MoO₂Cl* + HCl), at very roughly 10^4 s⁻¹. On HfO₂ the top is approximate, so the rate is rough. Its calculated uptake is within tenfold on the two by r²SCAN+rVV10 and optB88-vdW, but left undecided between the two by rev-vdW-DF2. It's over 1 s⁻¹ on both by all 3 methods."}}}